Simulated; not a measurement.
{"property": "capture of carriers at a defect's level", "host": "wurtzite AlN", "formula": "AlN", "space_group": "P6_3mc", "defect": "C on a site of N next to an interstitial H", "symbol": "C_N–H_i", "level": "(-1/-2)", "method": "Every value is calculated by DFT, and not measured, in our plane-wave PAW DFT code. Each is under its method's name: the screened hybrid HSE06; DD-r²SCAN, which is r²SCAN with a share of 1/ε∞ = 0.236 of unscreened exact exchange; the middle-range hybrid HISS; or plain r²SCAN, whose gap is too narrow. The cell has 160 sites, on r²SCAN's lattice, with one mean-value k-point and smooth cutoffs centred on 480 eV (HSE06 and HISS) and 510 eV (DD-r²SCAN and r²SCAN). Each charge's start came from a search of many sites, shapes and spins in r²SCAN and HSE06, on an earlier build. HSE06 relaxed those starts. To find two states that a downhill path joins, one charge's structure is then given the other charge and relaxed. Each method relaxed both states at those spins, and followed each along the line through the minima, with closed shells kept unpolarised. Lower electronic states were searched for at both minima's structures, and not at the other points. The points take a looser SCF tolerance than the default, which moved a test's energy by under 0.2 meV. Where the carrier leaves its orbital on the defect, the difference of the two curves is extended as a straight line. Levels have Kumagai and Oba's correction (Phys. Rev. B 89, 195205), and count from that method's own band edges. The ions beyond the cell are added, as a second vibration that a point charge displaces, to the relaxation energies, Huang–Rhys factors, light, barriers and cross-sections. Cross-sections follow Alkauskas, Yan and Van de Walle (Phys. Rev. B 90, 075202), on each method's anharmonic curves. All take HSE06's electron–phonon coupling with the bands within 26 meV of the edge, uncorrected for the cell's charge, and a point charge's Sommerfeld factor at HSE06's harmonic mean mass. That analysis is by our own code. There is no spin–orbit coupling, dispersion term, vibrational entropy or narrowing of the gap by vibrations.", "lab_check": {"result": "This kind missed most of the marks that were set before it was compared with measurements. Only its levels passed. The figures are HSE06's, mostly for Si, Ge and GaN, and no gate oxide or silicon nitride was checked.", "levels": "Passed in HSE06 and DD-r²SCAN, and missed in the other two. 55 of 57 were found, and missed by 0.13 eV on average (10% of the gap), and by up to 0.67. DD-r²SCAN's missed by 0.13, HISS's by 0.18 and r²SCAN's by 0.28. Differences within a host missed by 0.14 eV, which is 90% of their mean size, though those over 0.2 eV had the right sign in 93% of pairs. The only three in oxides (Ga₂O₃ and ZnO) were all about 0.4 eV too shallow (34 to 71% of their depth). HSE06's gaps of GaN and AlN are 8% too narrow, and the other hybrids' 5 to 16% too wide. Oxides' gaps may be further off.", "relaxation_energies": "Missed. 20 were too large by 0.17 eV on average (53% of the measured mean), as an offset and not a factor, and the other hybrids' were larger still. In GaN about 0.07 eV of that comes from how the measured ones are defined. Changes within a host were good to 28%, and those over 0.1 eV had the right sign in 96% of pairs. Ten phonon energies were 37% too low, largely as they leave out the ions beyond the cell.", "light": "Missed. All 16 energies were too low, by 0.45 eV on average (17%; DD-r²SCAN's missed by 12% and HISS's by 11%) and by up to 1.3 in ZnO, though changes over 0.2 eV within a host all had the right sign. Ten widths in GaN were within 11% on average, but their order was unreliable.", "cross_sections": "Missed badly. 30 of 44 got a value. The 16 that release under three times their relaxation energy were off by a median factor of 10, and by up to 10⁵. The other 14 were off by a median factor of about 6,000, and by up to 10¹⁰ or more, nearly all too low, as were all 7 at attractive centres.", "barriers": "Missed. The cross-sections' own had a value for only 11, which missed by 0.02 eV on average, or as much as their size. Of the 16 classical barriers on the curves, 8 were under 0.1 eV, and the rest were 0.12 to 2.3 eV. So a high barrier or a small cross-section here doesn't show that the real capture is slow."}, "known_error": "A random sample, of 69 levels of 25 defects, was repeated in HSE06 in a cell about twice as large, at one k-point. In gaps over 2 eV the levels moved by 0.3% of the gap on average, the relaxation energies by 1.5% of their mean and the barriers by 5% of theirs. In narrower gaps those were 1.3%, 7% and 27%, the last mostly in a few cases. Cross-sections typically moved under twofold, but at worst by over 10⁵ (in Ge). By the later, fuller set of those repeats, about one in nine distances between the minima, and one in seven Huang–Rhys factors, moved by 10% or more. Searching 26 crossings in all coordinates changed their barriers by about 20% of their mean, and lowered 5 by over 0.1 eV. In a small cell, VASP's HSE06 repeated 172 sums of the two relaxation energies to 0.3% of their mean in the wider gaps, and to 0.5% in the narrower. In one more it ended in another electronic state, and was 55% higher. A barrier that rests on an extended curve is rough. Searching 61 defects again, with three times the random moves, found a lower state at 7 of their 183 stable charges (4%).", "definitions": "Q is the mass-weighted distance along the straight line from the higher charge's minimum (x = 0) to the lower's (x = 1). A charge's relaxation energy is its energy at the other's structure above its own minimum. Its phonon energy is from the cell's curvature along Q about that minimum, and its Huang–Rhys factor counts the phonons in its relaxation. A barrier on the curves is the least classical energy at which the two states meet, with the carrier at its band's edge. Tunnelling or a crossing off the line can make a real activation energy far lower, and a repulsive centre's field adds to it. Marcus's is (released − λ)²/4λ, for the mean relaxation energy λ, where the two are within twofold. A capture is inverted if it releases more than the final charge's relaxation energy. Light's energies are vertical ones, between the level and that band's edge. They're given where they lie in the gap and both charges keep the carrier on the defect, and don't show that it glows. A width is at half height, for a Gaussian. It takes one vibration along the line for all those in the cell, and so is narrower than they would give wherever soft and stiff ones both take part. A cross-section is for direct capture by many phonons alone, into one final structure, and is the coefficient over √(3kT/m), with the density-of-states mass. It leaves out capture through excited or hydrogen-like states, other vibrations, Auger capture and light, so a real one can be far larger. The carrier is taken to be in its band, though many oxides trap holes by themselves. A host's atom between the sites, with an empty site beside it, has sometimes just swung aside by about 1 Å, with its bonds whole. A small v is a vacancy.", "notes_with_values_in_HSE06_unless_they_name_another_method": ["Some of these results are doubtful; see the notes after them."], "band_gap_eV": {"HSE06": 5.59, "DD-r²SCAN": 6.65, "HISS": 6.62, "r²SCAN": 4.91}, "level_above_valence_band_eV": {"HSE06": 2.85, "DD-r²SCAN": 3.35, "HISS": 3.26, "r²SCAN": 2.34}, "distance_between_the_minima_u½Å": {"HSE06": 1.51, "DD-r²SCAN": 1.55, "HISS": 1.56, "r²SCAN": 1.47}, "longest_move_of_an_atom_Å": {"HSE06": 0.21, "DD-r²SCAN": 0.22, "HISS": 0.24, "r²SCAN": 0.17}, "part_of_each_relaxation_energy_from_ions_beyond_the_cell_eV": 0.2, "states": [{"charge": -1, "net_spin_μB": 1, "structure_in_HSE06": "One C lies on a 4-fold site of N, with 4 Al at 1.89 to 1.91 Å. One H lies between the sites, with 3 Al at 1.94 to 1.98 Å and 5 N at 2.08 to 2.31 Å. Those two atoms are 3.82 Å apart.", "relaxation_energy_eV": {"HSE06": 1.03, "DD-r²SCAN": 1.13, "HISS": 1.23, "r²SCAN": 0.86}, "phonon_energy_meV": {"HSE06": 59, "DD-r²SCAN": 61, "HISS": 63, "r²SCAN": 56}, "Huang_Rhys_factor": {"HSE06": 16.0, "DD-r²SCAN": 17.0, "HISS": 18.0, "r²SCAN": 13.0}}, {"charge": -2, "net_spin_μB": 0, "structure_in_HSE06": "One C lies on a 4-fold site of N, with 4 Al at 1.89 to 1.95 Å. One H lies between the sites, with 3 Al at 1.75 to 1.77 Å. Those two atoms are 3.72 Å apart.", "relaxation_energy_eV": {"HSE06": 1.38, "DD-r²SCAN": 1.49, "HISS": 1.56, "r²SCAN": 1.27}, "phonon_energy_meV": {"HSE06": 69, "DD-r²SCAN": 70, "HISS": 71, "r²SCAN": 67}, "Huang_Rhys_factor": {"HSE06": 19.0, "DD-r²SCAN": 20.0, "HISS": 21.0, "r²SCAN": 18.0}}], "electron_capture": {"reaction": "C_N–H_i(-1) + e⁻ → C_N–H_i(-2)", "centre": "repulsive", "energy_released_eV": {"HSE06": 2.74, "DD-r²SCAN": 3.3, "HISS": 3.36, "r²SCAN": 2.56}, "Marcus's_barrier_eV": {"HSE06": 0.49, "DD-r²SCAN": 0.76, "HISS": 0.69, "r²SCAN": 0.53}, "emitted_light_eV": {"HSE06": 1.36, "DD-r²SCAN": 1.81, "HISS": 1.8, "r²SCAN": 1.3}, "its_width_at_0_K_eV": {"HSE06": 0.75, "DD-r²SCAN": 0.78, "HISS": 0.8, "r²SCAN": 0.72}, "absorbed_light_that_frees_the_carrier_eV": {"HSE06": 3.77, "DD-r²SCAN": 4.43, "HISS": 4.58, "r²SCAN": 3.42}, "direct_multiphonon_cross_section_at_300_K_cm²": {"HSE06": 1.4e-19, "DD-r²SCAN": 3.2e-21, "HISS": 5.2e-21, "r²SCAN": 1.7e-19}, "its_range_among_the_hybrids_in_decades": 1.6, "in_HSE06": {"coupling_eV_per_u½Å": 0.063, "coupling_taken_at": "C_N–H_i(-2)", "Sommerfeld_factor_at_300_K": 0.0077, "coefficient_at_300_K_cm³_per_s": 2.9e-12, "cross_section_cm²": {"150 K": 1.7e-20, "450 K": 6.2e-19}, "its_activation_energy_near_300_K_eV": 0.09}}, "hole_capture": {"reaction": "C_N–H_i(-2) + h⁺ → C_N–H_i(-1)", "centre": "attractive", "energy_released_eV": {"HSE06": 2.85, "DD-r²SCAN": 3.35, "HISS": 3.26, "r²SCAN": 2.34}, "barrier_rests_on_an_extended_curve_in": "DD-r²SCAN and HISS", "barrier_on_the_curves_eV": {"HSE06": "not found, as the level stops moving", "DD-r²SCAN": "1.0 to over 2.5, by where the extension begins", "r²SCAN": "not found, as the level stops moving"}, "Marcus's_barrier_eV": {"HSE06": 0.56, "DD-r²SCAN": 0.8, "HISS": 0.63, "r²SCAN": 0.38}, "emitted_light_eV": {"HSE06": 1.82, "DD-r²SCAN": 2.22, "HISS": 2.03, "r²SCAN": 1.48}, "its_width_at_0_K_eV": {"HSE06": 0.49, "r²SCAN": 0.46}, "absorbed_light_that_frees_the_carrier_eV": {"HSE06": 4.23, "DD-r²SCAN": 4.84, "HISS": 4.82, "r²SCAN": 3.61}, "doubts_on_the_cross_section": "An attractive centre often captures much faster through its hydrogen-like states.", "direct_multiphonon_cross_section_at_300_K_cm²": {"HISS": 6.8e-20}, "in_HSE06": {"coupling_eV_per_u½Å": 0.016, "coupling_taken_at": "C_N–H_i(-1)", "Sommerfeld_factor_at_300_K": 32.0}}, "agreement_between_methods": {"the_level_lies": {"in the gap's upper half": "HSE06 and DD-r²SCAN", "in the gap's lower half": "HISS and r²SCAN"}, "the_electron's_capture_is": {"inverted": "HSE06, DD-r²SCAN, HISS and r²SCAN"}, "the_hole's_capture_is": {"inverted": "HSE06, DD-r²SCAN, HISS and r²SCAN"}, "range_of_λ_among_the_hybrids_as_percent_of_its_mean": 15}, "atoms_in_HSE06": {"orbital_that_takes_the_carrier": "By Löwdin's projections at x = 0.5 and one k-point, which can make like atoms differ, it has 41% on H1 (mostly s), 7% on N5 (mostly p), 7% on N4 (mostly p), 7% on N6 (mostly p) and 7% on N1 (mostly p), and 3% on the half of the atoms that is furthest from the defect.", "bonds_and_near_distances_that_change_most_Å_from_-1_to_-2": ["Al6–H1 1.977 → 1.749", "Al5–H1 1.974 → 1.748", "Al3–H1 1.942 → 1.770", "Al6–N8 1.897 → 1.986", "Al5–N7 1.891 → 1.980", "Al3–C1 1.891 → 1.950"], "columns": "atom | place at x = 0, in Å from the defect's middle | move to x = 1, in Å | moments at x = 0 and 1, in μB | Bader charges likewise", "nearest_atoms": ["C1 | -1.54 -0.89 -0.69 | 0.05 0.03 0.03 | 0.00 0.00 | -3.05 -3.05", "H1 | 1.54 0.89 0.69 | 0.03 0.01 -0.21 | 0.32 0.00 | -0.23 -0.86", "Al1 | -3.11 0.01 -0.13 | 0.02 0.00 0.00 | 0.00 0.00 | 2.45 2.45", "Al2 | -1.55 -2.69 -0.13 | 0.01 0.02 0.00 | 0.00 0.00 | 2.45 2.44", "Al3 | 0.02 0.01 -0.14 | 0.10 0.06 0.04 | 0.05 0.00 | 2.45 2.46", "Al4 | -1.55 -0.89 -2.60 | 0.02 0.01 0.03 | 0.00 0.00 | 2.45 2.44", "Al5 | 3.10 0.01 -0.14 | -0.11 0.06 0.04 | 0.05 0.00 | 2.48 2.49", "Al6 | 1.57 2.68 -0.14 | 0.00 -0.13 0.04 | 0.05 0.00 | 2.48 2.49", "N1 | 0.03 0.01 1.82 | -0.02 -0.01 0.04 | 0.08 0.00 | -2.44 -2.48", "N2 | 1.57 2.71 1.78 | 0.00 0.02 0.04 | 0.06 0.00 | -2.45 -2.47", "N3 | 3.13 0.00 1.79 | 0.02 -0.01 0.04 | 0.06 0.00 | -2.45 -2.47", "N4 | 0.01 1.84 -0.75 | -0.05 0.04 -0.05 | 0.06 0.00 | -2.46 -2.48", "N5 | 1.59 -0.92 -0.75 | 0.01 -0.06 -0.05 | 0.06 0.00 | -2.46 -2.48", "N6 | 3.14 1.81 -0.75 | 0.06 0.03 -0.05 | 0.05 0.00 | -2.46 -2.48", "N7 | 4.66 -0.89 -0.72 | -0.03 0.02 0.02 | 0.00 0.00 | -2.48 -2.48", "N8 | 1.57 4.49 -0.73 | 0.00 -0.04 0.02 | 0.00 0.00 | -2.48 -2.48"]}, "curves_in_HSE06": {"columns": "x | Q in u½Å | the cell's energy in eV above its own minimum, of C_N–H_i(-1) | of C_N–H_i(-2). Brackets mark a point that the curve leaves out, as one charge's electrons are changing their state there or before it, and a dash one that wasn't obtained.", "points": ["-1.64 | -2.48 | 2.595 | (6.642)", "-1.20 | -1.81 | 1.398 | 4.951", "-0.79 | -1.19 | 0.601 | 3.454", "-0.39 | -0.58 | 0.143 | 2.176", "0.00 | 0.00 | 0.000 | 1.182", "0.25 | 0.38 | 0.059 | 0.682", "0.50 | 0.75 | 0.234 | 0.310", "0.75 | 1.13 | 0.508 | 0.079", "1.00 | 1.51 | 0.827 | 0.000", "1.33 | 2.01 | 1.207 | 0.149", "1.67 | 2.52 | (1.711) | 0.610", "2.00 | 3.02 | – | 1.409", "2.35 | 3.54 | – | 2.608"]}, "host_crystal": {"primitive_cell_Å": ["3.1071 0.0000 0.0000", "-1.5536 2.6908 0.0000", "0.0000 0.0000 4.9789"], "supercell_matrix": [[-4, 0, 0], [1, -2, 2], [2, 5, 0]], "nearest_image_Å": 12.4, "means_over_directions_in_r²SCAN": {"optical_permittivity": 4.24, "static_permittivity": 8.23, "mean_longitudinal_optical_phonon_meV": 113}, "masses_of_one_band_and_valley_in_HSE06": {"electron": {"density_of_states": 0.3, "harmonic_mean": 0.3}, "hole": {"density_of_states": 1.6, "harmonic_mean": 0.64}}}, "notes_on_the_results": {"notes_with_values_in_HSE06_unless_they_name_another_method": ["This C_N–H_i(-1) lies 0.40 eV above the lowest that was found at that charge, and so is metastable. The level between the two charges' lowest states is at 3.25 eV from the valence band's edge.", "C_N–H_i(-1) is never the lowest charge (a negative U), by at least 1.22 eV: 0 and -2 are equal at 4.47 eV from the valence band's edge.", "In the search for starts this pair at -2 lay above its separated parts at every Fermi level, so there it isn't bound, and would last only while they can't move.", "In HSE06 and r²SCAN the level stops moving along the line before it reaches the valence band. An excited state, which an extended curve may follow, or other motions could still take it there, so this doesn't show that holes are captured slowly.", "In HSE06 and r²SCAN the carrier moves to other atoms on the way to the valence band, and the curves follow it. Its first orbital might still reach the band.", "In DD-r²SCAN the range of the hole's barrier includes an extension from a point at which two orbitals seem to mix, which tends to be too high.", "In DD-r²SCAN and HISS the carrier changes its orbital on the defect between the minima. The curves keep to one orbital, so barriers beyond that change are less sure."]}, "run_times": ["HSE06 relaxation and search for lower electronic states in our DFT code, 4 runs (161 atoms): 20 to 23 s each on one H100.", "HSE06 in our DFT code: both charges' relaxations, the points of both curves, and the searches for lower electronic states (161 atoms): 118 s on one H100.", "HSE06 relaxation of the perfect supercell, and band edges in the primitive cell, in our DFT code (160 atoms): 16 s on one H200.", "HSE06 electron–phonon couplings with the band edges in our DFT code (161 atoms): 88 s on one H100.", "DD-r²SCAN in our DFT code: both charges' relaxations, the points of both curves, and the searches for lower electronic states (161 atoms): 131 s on one H100.", "DD-r²SCAN relaxation of the perfect supercell, and band edges in the primitive cell, in our DFT code (160 atoms): 17 s on one H200.", "HISS in our DFT code: both charges' relaxations, the points of both curves, and the searches for lower electronic states (161 atoms): 189 s on one H100.", "HISS relaxation of the perfect supercell, and band edges in the primitive cell, in our DFT code (160 atoms): 34 s on one H200.", "r²SCAN in our DFT code: both charges' relaxations, the points of both curves, and the searches for lower electronic states (161 atoms): 366 s on 32 vCPUs (Intel Xeon 6975P-C).", "r²SCAN relaxation of the perfect supercell, and band edges in the primitive cell, in our DFT code (160 atoms): 12 s on one H200."]}